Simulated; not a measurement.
{"formula": "Rh3Se4", "space_group": "C2/m", "property": "orbital make-up of the electronic states", "method": {"name": "r²SCAN, with Löwdin's projections of the states", "program": "our DFT code", "known_error": "In our tests on 61 crystals, our DFT code and VASP agreed within 0.05 eV on a centre and 1 point on a share nine times in ten, but another choice of orbitals often changes a share by 10 to 60% of itself, and typically moves a centre by 0.1 eV, or by 0.3 for an early metal's d and 0.7 for a metal's p."}, "notes": ["Our DFT code projects the states on free atoms' orbitals, made orthogonal by Löwdin's method, and our own script averages over energy, so counts and shares are approximate.", "A shell's centre is the mean energy of the middle 80% of its filled states, over all its element's atoms, and its marks are the means around their 10% and 90% points. Its count includes its share of the bonds, so a formally empty shell has one too.", "Energies are from the Fermi level, and states are counted down to −12 eV, or −17 for Se 4p. A shell may have gaps between its marks, so its centre is a mean and needn't be a level. Weight in a distant band can pull a mark far out, and the centre too.", "Densities of states are of both spins, and are converged to about 5%, except beside narrow peaks and in dips. Those at the Fermi level are averaged over about 0.1 eV, so beside a steep edge they take in its tail.", "The rest of the states lies in shells that aren't named, such as most elements' outer s, or in no orbital, as between the atoms. Most metals' empty p shells aren't projected on, so their neighbours' counts and shares take in part of that weight.", "These states are calculated without spin–orbit coupling, which would split Se 4p."], "caution": "The crystal's structure or ground state is in some doubt; see the notes after the results.", "structure": {"cell": {"a": 12.643, "b": 3.653, "c": 6.372, "beta": 117.75}, "sites": [["Rh", "2a", 0, 0, 0], ["Rh", "4i", 0.2671, 0, 0.2873], ["Se", "4i", 0.1226, 0, 0.449], ["Se", "4i", 0.3666, 0, 0.0217]], "relaxed_in": "r²SCAN", "starting_structure": "a calculated one from the Open Quantum Materials Database"}, "values": {"filled_shells": {"Rh 4d": {"electrons_per_atom": 8.1, "centre_eV": -2.75, "lower_mark_eV": -5.4, "upper_mark_eV": -0.8}, "Se 4p": {"electrons_per_atom": 4.3, "centre_eV": -4.28, "lower_mark_eV": -6.3, "upper_mark_eV": -1.1}}, "states_at_the_fermi_level_per_eV_per_atom": 0.36, "mean_states_per_eV_per_atom_in_ranges_from_the_fermi_level": {"−1.5 to 0 eV": 0.79, "−0.3 to 0 eV": 0.55, "0 to 0.3 eV": 0.32, "0 to 1.5 eV": 0.46}, "shares_at_the_fermi_level_percent": {"Rh 4d": 54, "Se 4p": 38, "the rest": 8}, "states_at_the_fermi_level_per_eV_per_atom_of_its_element": {"Rh 4d": 0.45, "Se 4p": 0.24}}, "ground_state": {"method": "r²SCAN", "program": "our DFT code", "energy_above_hull_meV_per_atom": 38, "magnetic_order": "none"}, "notes_on_the_results": {"notes": ["Within 1.5 eV of the Fermi level the density of states, per eV and atom and averaged over about 0.1 eV, is highest (1.09) at −1.40 eV. Within 1.5 eV of the Fermi level it is lowest (0.27) at +0.30 eV.", "The remaining notes are on the crystal's structure and ground state.", "The crystal lies 38 meV per atom above another structure of this formula, one built by analogy with a form of Rh₃S₄, in space group C2/m too but with its atoms arranged differently."]}, "run_times": {"this_property": ["Our DFT code, r²SCAN single point with density of states (7 atoms, 700 k-points, 4,332-point k-mesh for the density of states): 89 s on 16 vCPUs (Intel Xeon)."]}}